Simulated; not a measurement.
{"formula": "KNdTe2", "space_group": "R-3m", "property": "Seebeck coefficient against doping and temperature", "of": {"carriers": "holes"}, "method": {"name": "Boltzmann equation at a constant relaxation time, on HSE06's bands without spin–orbit coupling, as our own script fitted them to its levels and r²SCAN's", "program": "Our DFT code and BoltzTraP2 26.3.1", "known_error": "In our only tests with gaps over 1 eV in r²SCAN, on three oxides and TiCoSb, whose gaps reach 2.2 eV, it fell short of all 14 measured coefficients, typically by a third. Those tests were with spin–orbit coupling. Our checks add no k-points between the lines that a note describes, so a value can occasionally be off by several times what they show, above all where many bands cross near an edge, as in a supercell."}, "notes": ["Each mass is that of one parabolic band with as many holes and the same conductivity or Seebeck coefficient.", "The values without an axis are for grains of all orientations side by side.", "While one sign of carrier conducts, the coefficient depends on how the relaxation time changes with energy, and not on its length. The second set of values has scattering in proportion to the density of states, which in doped crystals missed measurements by more, nearly always falling short, and sometimes had the wrong sign.", "The highest power factor is sought among the dopings of 10¹⁷ to 10²¹ per cm³ that give the coefficient the carriers' own sign, and leave the Fermi level within 0.5 eV of the gap.", "Doping only moves the Fermi level in the static crystal's bands, which is crude at 10²¹ per cm³. Phonon drag and polarons are left out, and whether the crystal can be so doped or so heated isn't calculated.", "The remaining notes are on the crystal's structure and ground state.", "Nd is calculated as trivalent, with its 4f electrons held in the core, so their moment and levels are left out. Its PAW file is pslibrary's, regenerated with an added f projector that was set by agreement with VASP.", "The gap in r²SCAN+rVV10 is typically 20 to 30% too narrow, by our tests.", "With spin–orbit coupling a gap in r²SCAN+rVV10 is usually too narrow, so it needn't be nearer the real one than the gap without.", "The ground state's values with spin–orbit coupling are our DFT code's without it, plus the changes that VASP finds in r²SCAN, since our DFT code can't add it with our PAW files that hold 4f electrons in the core."], "caution": "Some of these results are doubtful; see the notes after them.", "values": {"net_doping_per_cm3": [1e+18, 1e+19, 1e+20, 1e+21], "seebeck_coefficient_microvolt_per_K": {"300 K": [495, 300, 130, 30], "600 K": [593, 395, 207, 70], "900 K": [652, 454, 261, 108]}, "seebeck_coefficient_with_scattering_by_density_of_states_microvolt_per_K": {"300 K": [438, 244, 81, -9], "600 K": [529, 332, 147, 13], "900 K": [583, 386, 194, 37]}, "seebeck_coefficient_by_axis_microvolt_per_K": {"a": {"300 K": [497, 303, 132, 26], "600 K": [595, 397, 208, 64], "900 K": [651, 453, 260, 103]}, "c": {"300 K": [475, 279, 101, 110], "600 K": [566, 369, 184, 153], "900 K": [662, 465, 281, 173]}}, "conductivity_over_relaxation_time_1e18_per_ohm_m_s": {"300 K": [0.054, 0.53, 5.1, 33], "600 K": [0.048, 0.47, 4.5, 32], "900 K": [0.041, 0.41, 4.0, 30]}, "conductivity_over_relaxation_time_by_axis_1e18_per_ohm_m_s": {"a": {"300 K": [0.073, 0.73, 7.0, 47], "600 K": [0.066, 0.66, 6.4, 45], "900 K": [0.058, 0.57, 5.5, 41]}, "c": {"300 K": [0.014, 0.14, 1.2, 4.6], "600 K": [0.01, 0.1, 0.88, 6.5], "900 K": [0.0084, 0.084, 0.79, 7.5]}}, "undoped_seebeck_coefficient_microvolt_per_K": {"900 K": -176}, "undoped_seebeck_coefficient_with_scattering_by_density_of_states_microvolt_per_K": {"900 K": -64}, "undoped_seebeck_coefficient_by_axis_microvolt_per_K": {"a": {"900 K": -87}, "c": {"900 K": -716}}, "undoped_conductivity_over_relaxation_time_1e18_per_ohm_m_s": {"900 K": 0.00011}, "undoped_conductivity_over_relaxation_time_by_axis_1e18_per_ohm_m_s": {"a": {"900 K": 0.00014}, "c": {"900 K": 4.5e-05}}, "undoped_carriers_of_each_sign_per_cm3": {"900 K": 1100000000000000.0}, "fermi_level_below_the_valence_band_top_eV": {"300 K": [-0.08, -0.02, 0.07, 0.28], "600 K": [-0.23, -0.11, 0.03, 0.26], "900 K": [-0.4, -0.22, -0.03, 0.24]}, "conductivity_mass_in_electron_masses": {"300 K": [0.53, 0.53, 0.56, 0.85], "600 K": [0.59, 0.59, 0.62, 0.88], "900 K": [0.68, 0.69, 0.71, 0.94]}, "seebeck_mass_in_electron_masses": {"300 K": [1.0, 1.0, 1.1, 1.0], "600 K": [1.1, 1.1, 1.1, 1.2], "900 K": [1.1, 1.1, 1.2, 1.3]}, "highest_power_factor_over_relaxation_time_1e10_W_per_m_K2_s": {"300 K": 8.6, "600 K": 21, "900 K": 36}, "doping_at_that_power_factor_per_cm3": {"300 K": 1e+20, "600 K": 2e+20, "900 K": 5e+20}, "seebeck_coefficient_at_that_power_factor_microvolt_per_K": {"300 K": 123, "600 K": 151, "900 K": 145}, "gap_of_these_bands_eV": 1.86}, "structure": {"cell": {"a": 4.583, "c": 24.335}, "sites": [["K", "3a", 0, 0, 0], ["Nd", "3b", 0, 0, 0.5], ["Te", "6c", 0, 0, 0.2395]], "relaxed_in": "r²SCAN+rVV10", "starting_structure": "a measured one from the Crystallography Open Database"}, "ground_state": {"method": "r²SCAN+rVV10", "program": "our DFT code", "energy_above_hull_meV_per_atom": 0, "magnetic_order_without_4f_moments": "none"}, "notes_on_the_results": {"notes": ["The bands are r²SCAN's, corrected by a fit to HSE06's own levels at 56 k-points. Near the edges the fit misses a point that is left out of it by about 1 meV, on average.", "The bands have a gap of 1.86 eV, against a gap of 1.53 eV in r²SCAN. The 4f electrons of Nd are held in the core. That leaves out their moments, which would scatter the carriers, and their levels, which may lie in the gap and trap them.", "Within 0.3 eV of their top, the valence bands have maxima at Γ (one valley, shared by 2 bands).", "These bands leave out spin–orbit coupling, which our DFT code can't give with the PAW files that we made to hold 4f in the core. It would change the coefficient wherever it splits or moves a band's edge, and may well split the holes', which several bands share. In VASP's r²SCAN, the bands have a gap of 1.24 eV with it, and a gap of 1.54 eV without.", "The sums count the calculated bands' states within 1.2 eV of the band edges, with BoltzTraP2's limit on the Fermi function's argument (fd._FD_XMAX) set to 60. For the second set, our script finds the mean squared velocity at each energy in bins of 0.005 meV, on up to eight randomly shifted k-meshes.", "BoltzTraP2 interpolated the bands from 524 k-points that symmetry leaves distinct, and misses further points near the edges by about 2 meV. The crystal's lattice planes lie up to 8.1 Å apart, so each k-point near a band edge was put on a line of 16 across the zone, at right angles to those planes. As a check, the sums were repeated with lines of half as many, and with a Fourier series that is smoother from one line to the next, each time with other random shifts. That changes the given tables of Seebeck coefficients and conductivities by 3% or less, with a coefficient's size taken as at least 86 μV/K and at most 500.", "The undoped values hang on the gap, and the coefficient above all on the assumption that electrons and holes have the same relaxation time. At 900 K they hold only for a perfect crystal, since a real one's defects can outnumber so few carriers. At 300 and 600 K so few carriers cross the gap that they aren't given.", "The remaining notes are on the crystal's structure and ground state.", "The ground state's band edges weren't searched for again with spin–orbit coupling, so its gap with that may be too wide."]}, "run_times": {"this_property": ["Our DFT code, r²SCAN single point, 2 runs (4 atoms): 6 s (64 k-points) and 13 s (256 k-points) on 4 vCPUs (Intel Xeon).", "Our DFT code, r²SCAN single point with band energies, 7 runs (4 atoms, 64 k-points): from 6 s (bands at 18 k-points) to 15 s (bands at 118 k-points) on 4 vCPUs (Intel Xeon), summing to 67 s.", "Gaussian-process model of a hybrid's correction to the bands, 3 runs: 1 to 2 s each on 4 vCPUs (AMD EPYC), summing to 5 s.", "Our DFT code, HSE06 single point with band energies, 2 runs (4 atoms, 32 k-points, light settings): 59 s (bands at 20 k-points) and 75 s (bands at 28 k-points) on 16 vCPUs (AMD EPYC).", "Our DFT code, r²SCAN single point with band energies, 2 runs (4 atoms, 64 k-points): 8 s (bands at 159 k-points) and 10 s (bands at 160 k-points) on 16 vCPUs (Intel Xeon).", "BoltzTraP2, band interpolation and Boltzmann transport, 3 runs (4 atoms, 6 bands): from 16 s to 18 s (both of those: 524 irreducible k-points) on 4 vCPUs (AMD EPYC), summing to 50 s.", "BoltzTraP2, band interpolation and search for valleys (4 atoms, 6 bands, 211 irreducible k-points): 5 s on 4 vCPUs (AMD EPYC).", "Together these used 50 vCPU-minutes."]}}